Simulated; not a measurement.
{"formula": "Y5CuTe4", "space_group": "I4/m", "property": "electric field gradients and quadrupole couplings", "method": {"name": "r²SCAN+rVV10", "program": "dft", "known_error": "In our tests on 74 crystals, 83 quadrupole couplings of various elements lay typically 10% from the measured ones, and within 25% four times in five, though small ones can be far off."}, "notes": ["The gradients are for atoms at rest. Vzz is the tensor's principal value of largest size. A coupling is the size of eQVzz/h, for the isotope's tabulated quadrupole moment Q (Stone, IAEA, INDC(NDS)-0833, 2021). A site's number counts its element's sites in the structure's order.", "Spin–orbit coupling is left out, which can move the gradients at and beside Te. In our tests it moved some heavy elements' by next to nothing, and Bi's in Bi₂Se₃ by over half."], "caution": "Some of these results are doubtful; see the notes after them.", "values": {"sites": {"Y1": {"Vzz_1e21_V_per_m2": -8.33, "asymmetry": 0.0}, "Y2": {"Vzz_1e21_V_per_m2": -2.87, "asymmetry": 0.43}, "Cu": {"Vzz_1e21_V_per_m2": -5.75, "asymmetry": 0.0, "Vzz_axis": "along c (towards a neighbouring Y)", "isotope": "63Cu", "quadrupole_coupling_size_MHz": 30.6, "highest_NQR_line_MHz": 15.3}, "Te": {"Vzz_1e21_V_per_m2": 5.53, "asymmetry": 0.63}}}, "structure": {"cell": {"a": 9.595, "c": 6.088}, "sites": [["Y", "2a", 0, 0, 0], ["Y", "8h", 0.2302, 0.4049, 0], ["Cu", "2b", 0, 0, 0.5], ["Te", "8h", 0.0887, 0.6925, 0]], "relaxed_in": "r²SCAN+rVV10", "starting_structure": "a calculated one from the Alexandria database"}, "ground_state": {"method": "r²SCAN+rVV10", "program": "dft", "energy_above_hull_meV_per_atom": 33, "magnetic_order": "none"}, "notes_on_the_results": {"notes": ["By Löwdin's projections, Cu's d orbitals hold 9.63 electrons, and dxy + dx²−y² − (dxz + dyz)/2 − dz² is −0.05, with z along the axis of Vzz. These counts move charge from anions to cations, so they compare only between sites with like neighbours, and to about 0.03 electron. A positive imbalance makes Vzz more positive, but uneven p orbitals, which aren't counted, often outweigh it.", "At Y1, Y2 and Te, a coarser mesh of k-points may change the gradient by up to a quarter, or by 0.04 × 10²¹ V/m² where it is small."]}, "run_times": {"this_property": ["r²SCAN+rVV10 single point with electric field gradients, 2 runs (10 atoms): 21 s (768 k-points) and 29 s (1,440 k-points) on 16 vCPUs (AMD EPYC).", "r²SCAN+rVV10 single point (10 atoms, 320 k-points): 18 s on 16 vCPUs (AMD EPYC).", "Together these used 18 vCPU-minutes."]}}